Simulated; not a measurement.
{"formula": "CoO(SO4)", "space_group": "C2/c", "property": "Bader charges", "method": {"name": "r²SCAN+U (U = 2.3 eV on Co), with Bader's analysis of the density", "program": "our DFT code", "known_error": "In our tests on over 100 crystals, our DFT code's and VASP's mean charges of an element differed by 0.01 e in the median, and by about 0.3 e at most, in perchlorates, where our DFT code's match a calculation with all the electrons."}, "notes": ["Sites are numbered by element in the order of the structure's list, and are given only where an element's atoms differ by 0.05 e or more.", "A Bader charge is not an oxidation state: in a salt it's usually smaller, and in an alloy it also counts how the atoms share the space.", "Our own script averages the atoms' charges, and gives any maximum of the density on a bond between two like atoms of a non-metal or metalloid to those atoms.", "The remaining notes are on the crystal's structure and ground state.", "In our tests on oxides, the gap in r²SCAN with a U missed measured ones by 0.5 eV on average, and was about as often too wide as too narrow.", "r²SCAN+U can choose the wrong magnetic order, or give one to a crystal that really has none."], "caution": "The crystal's structure or ground state is in some doubt; see the notes after the results.", "values": {"mean_charges_e": {"Co": 1.83, "S": 4.08, "O": -1.18}, "charges_of_unlike_sites_e": {"O1": -0.74, "O2": -1.24, "O3": -1.35}, "mean_basin_volumes_Å3": {"Co": 7.2, "S": 3.4, "O": 13.8}}, "structure": {"cell": {"a": 6.743, "b": 7.872, "c": 6.551, "beta": 113.26}, "sites": [["Co", "4a", 0, 0, 0], ["S", "4e", 0, 0.3285, 0.25], ["O", "4e", 0, 0.921, 0.25], ["O", "8f", 0.1042, 0.2172, 0.1339], ["O", "8f", 0.1704, 0.432, 0.4088]], "relaxed_in": "r²SCAN+U (U = 2.3 eV on Co)", "starting_structure": "a calculated one from the Alexandria database"}, "ground_state": {"method": "r²SCAN+U", "program": "our DFT code", "energy_above_hull_meV_per_atom": 207, "magnetic_order": "antiferromagnetic"}, "notes_on_the_results": {"notes": ["The remaining notes are on the crystal's structure and ground state.", "Against the structure on which the magnetic orders were first compared, the lowest one's relaxation strains the crystal by up to 1.1%."]}, "run_times": {"this_property": ["Our DFT code, r²SCAN+U single point with Bader charges (28 atoms, 300 k-points, spin-polarised): 88 s on 16 vCPUs (AMD EPYC)."]}}